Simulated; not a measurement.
{"defect": "a dangling bond on N, backed by three Ga", "passivant": "F", "place": "1.2 Å into the GaN from interface 2, the N face, (000-1), of GaN under Al₂SiO₅", "stack": "Al₂SiO₅ on GaN(0001)", "series": ["one dangling bond's passivants (at H166, a dangling bond on N, backed by three Ga) in a stack of Al₂SiO₅ on GaN(0001), by the passivant", "F on the dangling bonds in a stack of Al₂SiO₅ on GaN(0001)"], "model": "The clean cell has 275 atoms and is 11.5 × 11.5 Å in the plane. It repeats 13 Å of GaN and 11 Å of amorphous Al₂SiO₅, with no vacuum. The cell is a periodic stack of 13 Å of GaN(0001), at its own r²SCAN lattice in the plane, and 11 Å of amorphous Al₂SiO₅, of about 2.8 g/cm³. The channel's two faces have 14 Ga–O, 7 N–Al, 5 N–Si, 3 N–H and 1 Ga–H bonds. The film has just enough oxygen to close every shell. The learned potentials NEP89 and PET-MAD melted the film and cooled it over about 110 ps, with restraints that kept the faces' chosen bonds, the layers and a small dipole, and kept it from crystallising. It was chosen from several such quenches for a clean gap and a weak field in the channel, in r²SCAN. r²SCAN made and undid 12 defects in it, to let it settle, and relaxed its atoms and its period. A real interface has many local structures, and this is only one model.", "method": "Plane-wave PAW DFT in our DFT code, with waves that fade out about a cutoff of 510 eV and end at 561, the one k-point (¼, ¼, ¼) and 0.01 eV of Gaussian smearing. The meta-GGA r²SCAN and the screened hybrid HSE06 each relaxed all the atoms, at a fixed lattice. The learned potential PET-MAD, which knows no charge, relaxed 12 starts of the bare defect and 40 with the passivant, and proposed their forms. Rough neutral single points, and then the relaxed states' orbitals, suggested which charges could be stable with the Fermi level between about -0.9 and 4.8 eV on HSE06's scale below. No charge past ±4 was tried, nor past ±2 in a cell that differs from the clean one only by an O atom or an added H. r²SCAN relaxed the likeliest forms, and any that were built by rule, with the charge +1, 0 or −1 when bare and +2, +1, 0, −1 or −2 with the passivant. In each charge that the passivated one held, it also relaxed any new form among the lowest two that another learned potential found from those forms and 32 or more distortions. For the passivated defect that search had two rounds, whose starts and forms are counted together, repeats included. The second had more and other distortions, and handed up to twice as many forms to r²SCAN. HSE06 relaxed the lowest of them, and further starts. Each charge's lowest state was then solved again with a free spin and a search for lower electronic states. A charge counts only if it stays at the defect, and its periodic images are removed by this study's own solution of Komsa and Pasquarello's model for layered dielectrics. The single points are only of the charges that HSE06 holds. So small a cell can't show a shallow level. A layer's band edges are calculated apart, in the same functional on a k-mesh, and lined up by the potential at its inner atoms. They are the bulk material's, and lack a thin layer's confinement, though a monolayer's are those of the lone sheet. A crystal's have r²SCAN's shift from spin–orbit coupling, which nothing else has, and a glass's lie in the tails of its bands. No energy has vibrations or temperature.", "known_errors": "Against 10 measured activation energies of H₂'s reaction with dangling bonds and of the H's loss, with zero-point terms, HSE06 was 0.35 eV off on average (16% of their size). That missed our marks, but beat predicting no change between like cases. The others' mean misses were: HISS 0.36 eV (17%), r²SCAN 0.39 eV (18%). At the Si and Ge of a channel, its barriers counted from H₂ in the gas were on average 0.33 eV too low (21%), and its energies to free an H atom 0.48 eV too high (18%). Some of the measured barriers count from H₂ dissolved in the oxide, which could move that first error by 0.1 eV (6%) either way. Those are all in Si, SiGe, SiC or SiO₂, and no other material's, passivant's or step's energy was checked. r²SCAN's anharmonic X–H stretches were on average 2.6% from 12 measured ones, some of them on free surfaces. That failed our check, as it did no better between like cases than predicting no change. Against 10 measured levels of dangling bonds at Si and SiC under SiO₂, HSE06 was 0.58 eV off on average (28% of the gap). That failed our check, as it did no better between like cases than predicting no change. On Si its +1/0 levels were on average 0.31 eV too low (28%), and its 0/−1 levels 0.13 eV too high (12%). On SiC those of a C adatom over a second-layer C, which may not be the measured centre, were 2.01 eV too high (62%). On the hollow site, which was tried afterwards, its +1/0 level was 0.43 eV too low (13%), and its 0/−1 level 0.92 eV too high (28%). Against 46 measured levels of main-group defects in bulk crystals, placed in the middle of such stacks' channels, HSE06 gave a value for 43, and was 0.13 eV off on average (7% of the gap). That missed our marks, but beat predicting no change between like cases. Against 24 measured levels of transition metals placed likewise, HSE06 was 0.18 eV off on average (13% of the gap). That passed our check. Against 9 measured levels in insulators, which are less surely assigned, HSE06 gave a value for 7, and was 0.54 eV off on average (8% of the insulator's calculated gap), mostly too low. That missed our marks, but beat predicting no change between like cases. Against 36 measured valence offsets at insulators, HSE06 was 0.73 eV off on average (36% of their size), mostly too low. That missed our marks, but beat predicting no change between like cases. HSE06's isotropic hyperfine couplings were a median of 22% from 9 measured ones. That missed our marks, but beat predicting no change between like cases. A 4×4 k-mesh moved r²SCAN's formation energies of seven defects by up to 0.03 eV (about 1%) in a stack on Si that is 12 Å wide, and a Si vacancy's by 0.18 eV (about 5%) in one of 11 Å. The search for forms had one round unless the method says two, and it can miss a lower one, above all in a glass. After one round, a harder search put some charge over 0.1 eV lower in r²SCAN in 18 of 70 random defects, by 0.55 eV on average (19% of those formation energies) and up to 1.3. After two, a third round did so in 8 of 50 others, by 0.47 eV on average (23% of those formation energies) and up to 1.0. A state with fewer than two unpaired electrons had our DFT code's light search for lower electronic states, and its standard one lowered none of 180 such states. In 139 defects, VASP's r²SCAN levels on the same structures differed by 0.02 eV on average (0.8% of the first layer's HSE06 gap). In 73 cases drawn at random, a wider search from another seed found a passivated form over 0.1 eV lower in r²SCAN for 21, by up to 3.44 eV (74% of its binding energy). In 69 cases, VASP's r²SCAN binding energy on the same structures differed by 0.03 eV on average (0.5%).", "notes": ["The stack was built round an H atom at this site, so a larger passivant may have less room than one that was there as the insulator grew.", "In each charge the search preferred forms in which the passivant stays as a cap on that atom. One with other bonds can be lower.", "In HSE06's charge −1 the passivant has left the defect's own atoms, and bonds to Al229.", "In HSE06's charge −2 the passivant has left the defect's own atoms, and bonds to Al229.", "The lone interstitial: In HSE06's charge −1 it brings the new bonds Ga51–F276, Ga52–F276 and Ga55–F276. Charge +3 and +2 is lower in part of the gap, with holes in a new bond between two of the stack's anions beside the F.", "Where a charge has rebonded, that goes into its binding and reaction energies too.", "With the passivant: In HSE06's charge −1 and −2 every held start rebonded, so that the defect left the site at which it was made, or spread into the glass. A level to a charge that stayed includes that rearrangement, which needn't be undone when the carrier returns.", "With the passivant: In charge −1 it lies 0.1 Å into the GaN from interface 2, the N face, (000-1), of GaN under Al₂SiO₅.", "With the passivant: In charge −2 it lies 0.3 Å into the amorphous Al₂SiO₅ from interface 2, the N face, (000-1), of GaN under Al₂SiO₅."], "conventions": "Edges, levels and orbitals count from each functional's own valence edge of GaN, where that layer comes nearest to the bare defect, though a lone interstitial inside that layer counts from the edge at its own place. A built-in field makes that edge vary with depth, which moves any energy that changes the charge. A binding energy is what it takes to remove the passivant, and a reaction energy is negative where passivation gives energy off. An energy at an edge or at mid-gap has the Fermi level there in GaN, and each defect in its lowest held charge. Atoms keep their numbers in the clean stack, added ones follow those, and z runs across the layers. Each near atom is at its periodic image nearest the defect, so a bond may cross the cell's edge. An IAO charge is an atom's charge in our DFT code's intrinsic atomic orbitals.", "band_edges_eV": {"HSE06": {"GaN": {"valence": 0.0, "conduction": 3.21}, "amorphous Al₂SiO₅": {"valence": -0.95, "conduction": 4.77}}, "HISS": {"GaN": {"valence": 0.0, "conduction": 4.06}, "amorphous Al₂SiO₅": {"valence": -1.19, "conduction": 5.57}}, "TASK": {"GaN": {"valence": 0.0, "conduction": 3.11}, "amorphous Al₂SiO₅": {"valence": -0.77, "conduction": 5.75}}, "r²SCAN": {"GaN": {"valence": 0.0, "conduction": 2.36}, "amorphous Al₂SiO₅": {"valence": -0.7, "conduction": 3.91}}, "G₀W₀ from HSE06, in the bulk crystal, on HSE06's scale, with no like correction to the defect's levels": {"known_error": "G₀W₀'s edges aren't shown to be better than the hybrids'. It has no vertex terms or vibrations, its gap of Si is 1.41 eV, or 26% over the 1.12 measured at room temperature, and a start from r²SCAN made seven crystals' gaps 6 to 15% narrower.", "GaN": {"valence": -0.8, "conduction": 3.11}}}, "binding_energy_eV": {"against a free F atom": {"with both in charge 0": {"HSE06": 2.62, "HISS": 2.54, "r²SCAN": 2.74}, "with both in charge −1": {"HSE06": 3.69, "HISS": 3.86, "r²SCAN": 4.05}, "at the valence edge": {"HSE06": 2.62, "HISS": 2.54, "r²SCAN": 3.21}, "at mid-gap": {"HSE06": 3.69, "HISS": 3.86, "r²SCAN": 4.05}, "at the conduction edge": {"HSE06": 5.03, "HISS": 5.55, "r²SCAN": 5.06}}, "against interstitial F, as found at one place 5.1 Å into the GaN": {"at the valence edge, with that as the fluoride ion": {"HSE06": 3.85, "r²SCAN": 3.48}, "at mid-gap, with that as the fluoride ion": {"HSE06": 3.31, "r²SCAN": 3.14}, "at the conduction edge, with that as the fluoride ion": {"HSE06": 3.04, "r²SCAN": 2.97}, "at the valence edge, with that in its lowest charge, which in HSE06 is +3": {"HSE06": 0.58, "r²SCAN": 2.51}}}, "reaction_energy_at_mid-gap_eV": {"exchanging atoms with F₂ molecules": {"HSE06": -2.92, "HISS": -3.22, "r²SCAN": -3.19}, "from HF, giving off 1/2 H₂": {"HSE06": -0.01, "HISS": -0.18, "r²SCAN": -0.37}}, "effect on the gap of GaN": {"bare, it has a deep level in the gap; with the passivant, it has a deep level in the gap, with a charge that has rebonded": ["HSE06", "HISS", "TASK", "r²SCAN"]}, "lowest_held_charges_as_the_Fermi_level_rises_through_that_gap": {"bare": {"HSE06": ["0", "−1"], "HISS": ["0", "−1"], "TASK": ["0", "−1"], "r²SCAN": ["0", "−1"]}, "passivated": {"HSE06": ["0", "−1", "−2"], "HISS": ["0", "−1", "−2"], "TASK": ["−1", "−2"], "r²SCAN": ["−1", "−2"]}}, "charge_transition_levels_eV": {"bare": {"0/−1": {"HSE06": 1.37, "HISS": 1.81, "TASK": 0.84, "r²SCAN": 0.84}}, "passivated": {"0/−1": {"HSE06": 0.3, "HISS": 0.49, "TASK": -0.67, "r²SCAN": -0.47}, "−1/−2": {"HSE06": 1.88, "HISS": 2.37, "TASK": 1.26, "r²SCAN": 1.35}}}, "agreement_of_the_functionals": {"spread_of_the_binding_energy_at_mid-gap": "0.36 eV, or 10% of HSE06's binding energy", "all_give_the_reaction_with_the_elements_one_sign": true}, "bare_at_mid-gap_in_HSE06": [{"charge": "−1", "net_spin_moment_mu_B": 0, "atoms": [{"atom": "N2", "bonds_angstrom": {"Ga20": 1.851, "Ga23": 1.861, "Ga17": 1.862}, "bond_angles_degrees": [112.5, 113.0, 114.4], "iao_charge": -0.92, "iao_charge_in_the_clean_stack": -0.82}], "largest_move_of_a_host_atom_angstrom": {"within 5 Å": 0.26, "beyond": 0.12}, "localised_orbitals": [{"eV": 0.85, "spin": "both", "filling": 1.0, "share_on_the_near_atoms": 0.91, "largest_shares": {"N2": 0.63}}], "included_correction_for_periodic_images_eV": 0.12}], "passivated_in_HSE06": [{"charge": "0", "net_spin_moment_mu_B": 0, "atoms": [{"atom": "F276", "bonds_angstrom": {"N2": 1.445}, "iao_charge": -0.21}, {"atom": "N2", "bonds_angstrom": {"F276": 1.445, "Ga20": 1.963, "Ga17": 1.986, "Ga23": 1.989}, "bond_angles_degrees": [102.4, 102.5, 109.2, 112.8, 114.1, 114.4], "iao_charge": -0.4, "iao_charge_in_the_clean_stack": -0.82}], "new_bonds_angstrom": {"N2–F276": 1.44}, "largest_move_of_a_host_atom_angstrom": {"within 5 Å": 0.56, "beyond": 0.07}, "localised_orbitals": [{"eV": 4.99, "spin": "both", "filling": 0.0, "share_on_the_near_atoms": 0.43, "largest_shares": {"N2": 0.13, "F276": 0.1, "N35": 0.03, "N38": 0.03}}], "included_correction_for_periodic_images_eV": 0.0}, {"charge": "−1", "net_spin_moment_mu_B": 1, "atoms": [{"atom": "F276", "bonds_angstrom": {"Al229": 1.713}, "iao_charge": -0.58}, {"atom": "N2", "bonds_angstrom": {"Ga20": 1.911, "Ga23": 1.922, "Ga17": 1.934}, "bond_angles_degrees": [116.8, 117.8, 118.2], "iao_charge": -0.56, "iao_charge_in_the_clean_stack": -0.82}, {"atom": "Al223", "bonds_angstrom": {"O202": 1.742, "O236": 1.761, "O254": 1.787, "O186": 1.813}, "bond_angles_degrees": [88.1, 92.1, 107.8, 108.2, 125.2, 133.8], "iao_charge": 1.39, "iao_charge_in_the_clean_stack": 1.37}, {"atom": "O233", "bonds_angstrom": {"Si205": 1.618, "Al230": 1.759}, "bond_angles_degrees": [147.1], "iao_charge": -0.9, "iao_charge_in_the_clean_stack": -0.86}], "new_bonds_angstrom": {"Al177–O257": 1.96, "Al229–F276": 1.71}, "broken_bonds_angstrom": {"Al223–O233": 2.54}, "largest_move_of_a_host_atom_angstrom": {"within 5 Å": 1.32, "beyond": 0.22}, "hirshfeld_spins": {"N2": 0.77}, "hyperfine_couplings_MHz": [{"atom": "F276", "isotope": "F-19", "isotropic": 80.0, "principal_values": [41.8, 41.9, 156.4]}, {"atom": "Ga20", "isotope": "Ga-69", "isotropic": -115.5, "principal_values": [-118.0, -115.8, -112.8]}, {"atom": "N2", "isotope": "N-14", "isotropic": 36.5, "principal_values": [-3.9, -3.8, 117.3]}, {"atom": "Ga23", "isotope": "Ga-69", "isotropic": -98.8, "principal_values": [-100.9, -99.5, -96.0]}], "localised_orbitals": [{"eV": 2.62, "spin": "down", "filling": 0.0, "share_on_the_near_atoms": 0.92, "largest_shares": {"N2": 0.69}}], "included_correction_for_periodic_images_eV": 0.14, "near_atoms_angstrom": {"N2": [0.07, -0.12, 0.87], "F276": [-0.37, 1.12, -1.5], "Ga17": [-1.32, 1.17, 1.29], "Ga20": [1.87, 0.48, 1.03], "Ga23": [-0.3, -1.98, 1.2], "O259": [-2.41, -0.9, -1.66], "N3": [-0.86, 2.9, 0.7], "Al229": [-0.89, 2.73, -1.2], "N1": [-3.07, 0.61, 0.67], "N7": [2.27, 2.26, 0.42], "N5": [-2.11, -2.38, 0.66], "N6": [3.14, -0.83, 0.29], "O186": [1.79, -1.98, -1.97], "O204": [-0.67, -2.88, -1.57], "N35": [1.86, 0.41, 3.07], "N32": [-1.27, 1.15, 3.24], "Si205": [3.19, -1.21, -1.48], "N38": [-0.36, -1.9, 3.18], "Ga47": [0.09, -0.11, 3.78], "O257": [0.76, 3.44, -1.42], "O233": [3.24, -0.27, -2.8], "Al223": [1.69, -2.04, -3.78], "O202": [0.53, -1.19, -4.76], "Al230": [3.52, 1.34, -3.46], "O236": [1.23, -3.74, -3.76], "O254": [2.88, -1.8, -5.09]}}, {"charge": "−2", "net_spin_moment_mu_B": 0, "atoms": [{"atom": "F276", "bonds_angstrom": {"Al229": 1.692}, "iao_charge": -0.59}, {"atom": "N2", "bonds_angstrom": {"Ga20": 1.838, "Ga23": 1.847, "Ga17": 1.856}, "bond_angles_degrees": [114.9, 115.5, 116.0], "iao_charge": -0.92, "iao_charge_in_the_clean_stack": -0.82}, {"atom": "Al184", "bonds_angstrom": {"O191": 1.736, "O207": 1.801, "O188": 1.84, "N10": 1.874}, "bond_angles_degrees": [99.7, 103.7, 107.7, 108.9, 112.2, 124.4], "iao_charge": 1.27, "iao_charge_in_the_clean_stack": 1.26}, {"atom": "O251", "bonds_angstrom": {"Si169": 1.671, "Al230": 1.819}, "bond_angles_degrees": [131.2], "iao_charge": -0.91, "iao_charge_in_the_clean_stack": -0.9}, {"atom": "Al223", "bonds_angstrom": {"O202": 1.747, "O236": 1.762, "O254": 1.796, "O186": 1.807}, "bond_angles_degrees": [87.6, 93.0, 106.6, 106.7, 125.8, 134.7], "iao_charge": 1.39, "iao_charge_in_the_clean_stack": 1.37}, {"atom": "O233", "bonds_angstrom": {"Si205": 1.625, "Al230": 1.762}, "bond_angles_degrees": [146.2], "iao_charge": -0.89, "iao_charge_in_the_clean_stack": -0.86}], "new_bonds_angstrom": {"Al177–O257": 1.94, "Al229–F276": 1.69}, "broken_bonds_angstrom": {"Al184–O251": 2.51, "Al223–O233": 2.51}, "largest_move_of_a_host_atom_angstrom": {"within 5 Å": 1.35, "beyond": 0.28}, "localised_orbitals": [{"eV": 1.32, "spin": "both", "filling": 1.0, "share_on_the_near_atoms": 0.91, "largest_shares": {"N2": 0.65}}], "included_correction_for_periodic_images_eV": 0.49}], "higher_forms_with_the_passivant": {"charge −1": {"r²SCAN": [{"eV_higher": 0.61, "net_spin_moment_mu_B": 1, "new_bonds_angstrom": {"Al177–O257": 2.06, "Si275–F276": 1.75}, "broken_bonds_angstrom": {"Al184–O251": 2.48, "O239–Si269": 2.47}}]}, "charge −2": {"r²SCAN": [{"eV_higher": 0.56, "net_spin_moment_mu_B": 0, "new_bonds_angstrom": {"Al174–O251": 2.27, "Al177–O257": 2.07, "Si275–F276": 1.72}, "broken_bonds_angstrom": {"Al184–O251": 2.61, "O239–Si269": 2.48}}]}}, "charges_tried_and_not_held_with_the_passivant": {"r²SCAN": {"+2": "a hole lay in the stack's own filled states, wholly or in part", "+1": "the charge or a change of bonds went elsewhere in the stack"}}, "run_times": ["r²SCAN relaxation in our DFT code, 46 runs (274 to 276 atoms): 88 to 1,254 s each on 16 vCPUs (AMD EPYC, AMD EPYC 9755, AMD EPYC 9R45, Intel Xeon, Intel Xeon 6975P-C, Intel Xeon Platinum 8259CL).", "search of the defect's forms with the learned potential PET-MAD, 5 runs (274 to 276 atoms): 166 to 440 s each on 16 vCPUs (AMD EPYC, Intel Xeon).", "r²SCAN single point with a search for lower states in our DFT code, 9 runs (274 to 276 atoms): 134 to 1,734 s each on 16 vCPUs (AMD EPYC, AMD EPYC 9755, Intel Xeon).", "r²SCAN rough single points on the proposed forms in our DFT code, 8 runs (274 to 276 atoms): 28 to 230 s each on 16 vCPUs (AMD EPYC, AMD EPYC 9755, Intel Xeon).", "HSE06 relaxation in our DFT code, 4 runs (275 to 276 atoms): 426 to 1,303 s each on 16 vCPUs (AMD EPYC, Intel Xeon).", "HSE06 single point with a search for lower states in our DFT code, 4 runs (274 to 275 atoms): 41 to 66 s each on one H200.", "HSE06 relaxation in our DFT code, 4 runs (274 to 275 atoms): 20 to 36 s each on one H100.", "HSE06 relaxation in our DFT code, 2 runs (274 atoms): 18 to 32 s each on one H200.", "HISS single point with a search for lower states in our DFT code, 2 runs (274 atoms): 54 to 58 s each on one H200.", "HISS single point with a search for lower states in our DFT code, 4 runs (275 atoms): 55 to 75 s each on one H100.", "TASK single point with a search for lower states in our DFT code, 3 runs (274 to 275 atoms): 131 to 227 s each on 16 vCPUs (AMD EPYC).", "r²SCAN relaxation in our DFT code, 14 runs (275 atoms): 13 to 29 s each on one H100.", "relaxations with a learned potential, and not DFT, 14 runs (275 to 276 atoms): 8 to 20 s each on one shared H100.", "r²SCAN single point with a search for lower states in our DFT code, 3 runs (275 atoms): 13 to 17 s each on one H100.", "HSE06 single point with a search for lower states in our DFT code, 8 runs (275 to 276 atoms): 39 to 90 s each on one H100.", "TASK single point with a search for lower states in our DFT code, 3 runs (275 atoms): 14 to 17 s each on one H100.", "HSE06 relaxation in our DFT code, 5 runs (276 atoms): 543 to 4,145 s each on 32 vCPUs (AMD EPYC, AMD EPYC 9755, Intel Xeon)."]}